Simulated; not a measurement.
{"formula": "K2CrH5", "space_group": "P4/mmm", "property": "magnetic ground state among collinear orders", "method": {"name": "r²SCAN", "program": "dft", "known_error": "On insulators without a U in our tests, it told rightly whether a magnet has a net moment or is an antiferromagnet in 124 of 135, missed measured ordered moments by 0.4 μB on average, and gave an order to 9 of 22 that really have none. Its competing phases and elements may have used any of our builds. Put on one zero, their energies agreed within 0.13 meV per atom in nine of ten, but about one magnetic run in fifty ended in another state."}, "notes": ["The moments are spins alone, and a site's is that within a sphere whose radius is about 0.4 of its atom's shortest bond."], "caution": "Some of these results are doubtful; see the notes after them.", "values": {"magnetic_order": "antiferromagnetic", "kind_of_order_is_decided_in_this_method": true, "net_moment_μB_per_formula_unit": 0.0, "site_moments_μB": {"Cr": [2.18, -2.18]}, "list_of_orders": [{"order": "the ground state's order (spins opposed in all of the Cr–Cr pairs at 3.58 Å and all at 5.98 Å)", "energy_meV_per_magnetic_atom": -58}, {"order": "spins opposed in all of the Cr–Cr pairs at 3.58 Å and half at 5.98 Å", "energy_meV_per_magnetic_atom": -58}, {"order": "spins opposed in all of the Cr–Cr pairs at 3.58 Å and none at 5.98 Å", "energy_meV_per_magnetic_atom": -58}, {"order": "spins opposed in half of the Cr–Cr pairs at 3.58 Å and all at 5.98 Å", "energy_meV_per_magnetic_atom": -32}, {"order": "parallel spins", "energy_meV_per_magnetic_atom": 0}]}, "structure": {"cell": {"a": 5.992, "c": 3.56}, "sites": [["K", "2e", 0, 0.5, 0.5], ["Cr", "1a", 0, 0, 0], ["H", "1b", 0, 0, 0.5], ["H", "4j", 0.2044, 0.2044, 0]], "relaxed_in": "r²SCAN", "starting_structure": "a calculated one, made by putting other elements into a structure from the Materials Project or the Crystallography Open Database and relaxing it with the learned potential PET-OMat"}, "ground_state": {"method": "r²SCAN", "program": "dft", "energy_above_hull_meV_per_atom": 0}, "notes_on_the_results": {"notes": ["By their coarse meshes of k-points, the list's energies can be several meV off.", "Spins are opposed in all of the Cr–Cr pairs at 3.56 Å. The spins form alternating (111) layers, 2.7 Å apart.", "This is the lowest state found from nine collinear starts. The list's distances and energies, per Cr, are from rougher runs with fewer k-points, on the structure relaxed from parallel spins. With the two compared states relaxed and with the full k-points, this state lies 59 meV per Cr below parallel spins. The list leaves out further states, from −31 up.", "Without a U, the gap in r²SCAN of a compound with moments on an open d shell can be several times too narrow."]}}